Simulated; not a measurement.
{"formula": "In2GeSe4", "space_group": "C2/m", "property": "dielectric response", "method": {"name": "r²SCAN perturbation theory for the field, and r²SCAN+rVV10 finite displacements for the vibrations, at 0 K", "program": "dft", "known_error": "In our tests against measurements, in r²SCAN, electronic permittivities of main-group and closed-shell compounds were typically 4% too high (65 crystals)."}, "notes": ["The indices and the reflectance, at normal incidence, hold well below the gap and above the vibrations, and the polarisability is by Clausius and Mossotti's relation. A single permittivity is a mean over directions, and the single index and the reflectance follow from the mean electronic permittivity. The principal indices are listed lowest first, and the birefringence is their spread.", "Tensors have x along a and y in the plane of a and b, and a Born tensor is that of the atom at its site's listed position, with a row for each direction of the field. An element's sites are numbered in the structure's order.", "The listed frequencies are harmonic, at Γ and transverse, with each degenerate set given once, and a negative one is imaginary. Stability away from Γ wasn't calculated."], "caution": "Some of these results are doubtful; see the notes after them.", "structure": {"cell": {"a": 14.169, "b": 3.993, "c": 6.787, "beta": 114.85}, "sites": [["In", "4i", 0.27, 0, 0.2872], ["Ge", "2a", 0, 0, 0], ["Se", "4i", 0.1206, 0, 0.4467], ["Se", "4i", 0.3637, 0, 0.0131]], "relaxed_in": "r²SCAN+rVV10", "starting_structure": "a calculated one from the Alexandria database"}, "values": {"static_permittivity": null, "electronic_permittivity": 14.3, "ionic_permittivity": null, "refractive_index": 3.78, "principal_refractive_indices": [3.486, 3.776, 4.061], "birefringence": 0.575, "reflectance_below_the_gap": 0.338, "electronic_polarisability_Å3_per_formula_unit": 33.9, "static_permittivity_tensor": null, "electronic_permittivity_tensor": [[15.7, 0, 1.7], [0, 14.3, 0], [1.7, 0, 12.9]], "born_charges_e": [{"site": "In", "mean": 4.02, "tensor": [[3.69, 0, -0.01], [0, 4.19, 0], [0.14, 0, 4.18]]}, {"site": "Ge", "mean": 4.9, "tensor": [[5.36, 0, 1.25], [0, 5.33, 0], [1.13, 0, 4.01]]}, {"site": "Se1", "mean": -2.51, "tensor": [[-1.4, 0, -0.53], [0, -2.15, 0], [-0.66, 0, -3.98]]}, {"site": "Se2", "mean": -3.96, "tensor": [[-4.97, 0, -0.08], [0, -4.71, 0], [-0.04, 0, -2.21]]}], "infrared_active_frequencies_cm-1": [-35, 21, 55, 81, 118, 148, 152, 168, 198], "permittivity_that_each_adds": null, "other_optical_frequencies_cm-1": [55, 73, 100, 126, 128, 149, 163, 184, 198], "highest_polar_longitudinal_frequency_cm-1": 209}, "ground_state": {"method": "r²SCAN+rVV10", "program": "dft", "energy_above_hull_meV_per_atom": 64, "magnetic_order": "none"}, "notes_on_the_results": {"notes": ["The least direct gap is only 0.64 eV in r²SCAN, whose gaps are usually too narrow, so the electronic permittivity and the figures that follow from it may be too large. In our tests r²SCAN's ε∞ was 7% above measurement in GaAs, but 29% in Cu₂O, whose band edge has d states.", "The static permittivity is too unsure to count as a result. A vibration at Γ is imaginary, at 35i cm⁻¹, so in r²SCAN+rVV10 the crystal would distort, unless zero-point motion or heat holds it. The ions' response holds only at a minimum. Moving the atoms along the vibration at 35i cm⁻¹ would lower the space group to Cm. From the electrons and the real vibrations alone, the static permittivity would be 566 along b, and from 23.4 to 38.2 in the plane of a and c, with a mean of 209.", "The lowest optical vibration's kinetic energy is 70% Se, 16% Ge and 14% In, and the highest one's 52% In, 28% Ge and 20% Se.", "By site, the lowest vibration's kinetic energy is 63% Se2, 16% Ge and 14% In.", "With so narrow a gap the electronic permittivity can be far off.", "The structure's symmetry forbids piezoelectricity.", "The remaining notes are on the crystal's structure and ground state.", "In r²SCAN+rVV10, a gap as narrow as this crystal's is often half the real one, or less."]}, "run_times": {"this_property": ["r²SCAN+rVV10 finite-difference Γ-point phonons with their ground state, 2 runs (7 atoms): 7 s (240 k-points) and 14 s (960 k-points) on one H100 GPU.", "r²SCAN DFPT permittivity and Born charges with their ground state (7 atoms, 240 k-points, further k-points of its own for the field's response): 5.7 min on 4 vCPUs (Intel Xeon Platinum 8488C).", "Together these used 23 vCPU-minutes and 20 s of an H100."]}}